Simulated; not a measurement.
{"material": "amorphous Si₅₃B₃₆Zr₁₁ oxide", "family": "silicate glasses and oxynitrides", "design": {"base": "Si", "second": "Zr", "second_percent": 11, "third": "B", "third_percent": 36, "fourth": null, "fourth_percent": 0, "nitrogen": 0}, "nominal_atomic_percent": {"B": 12.77, "O": 64.54, "Si": 18.79, "Zr": 3.9}, "method": "One cell of this glass, which learned potentials quenched from the melt and DFT then relaxed. One cell's values scatter about the glass's. Springs kept the hot anions from pairing. So fast a quench leaves more disorder than a real glass has, and the composition may really crystallise or unmix. VASP then calculated the cells in r²SCAN+rVV10 at one k-point, without spin. A cell counts as relaxed if no force is over 0.15 eV/Å. A learned potential proposes how the ions follow a strain or a field, and directions in which it slides are pinned. That can leave one cell's modulus a fifth too high. The moduli are Voigt's averages, an upper bound. Neighbours are counted within 1.32 times the cation's usual distance to its three nearest anions, and their means are over the cations. The mean bond length averages each kind of bond's median. The formation energy is from the elements' crystals and molecules, whose runs had their own cutoff and k-meshes, with no correction. The electrons' responses are plain r²SCAN's. The spectrum is of independent electrons on a finer mesh, with the empty bands raised by HSE06's shift. Tauc's line is fitted where α is 30,000 to 100,000 per cm, and no gap is given where it ends well below the cells' lowest transitions. The index is at 633 nm, from ε∞ in a finite field, with that spectrum's dispersion.", "check_against_measurements": {"summary": "Against measurements on dense films and bulk glasses of oxides and oxynitrides, this method's mean error, and its root-mean-square error in a change, were: density 1% low and 5% (45 cases); Young's modulus 18% low and 21% (29 cases); index 1% high and 3% (34 cases); dielectric constant κ 3% low and 37% (76 cases); Tauc gap 13% low and 23% (31 cases, and 1 with no value). Over amorphous materials of all sorts, they were 1% high and 2% for 50 bond lengths, and 1% high and 13% for 53 coordination numbers. No formation energy or thermal conductivity was compared.", "properties": {"density": {"bar": "met", "least_change_taken_as_resolved": "12%"}, "Young's modulus": {"bar": "missed, with an error in a change of 21% (23% among films), against a bar of 11% and 64% for predicting no change", "least_change_taken_as_resolved": "26%"}, "refractive index": {"bar": "missed, with an error in a change of 4.1% among films, against a bar of 3.5% and 19% for predicting no change", "least_change_taken_as_resolved": "7%"}, "dielectric constant κ": {"bar": "missed, with an error in a change of 37% (45% among films), against a bar of 15% and 90% for predicting no change", "least_change_taken_as_resolved": "57%"}, "Tauc gap": {"bar": "missed, with an error in a change of 23%, against a bar of 9% and 39% for predicting no change", "least_change_taken_as_resolved": "26%"}, "mean bond length": {"bar": "missed, with an error in a change of 2.7% among films, against a bar of 2% and 22% for predicting no change", "least_change_taken_as_resolved": "4%"}, "mean coordination number": {"bar": "missed, with an error in a change of 13% (15% among films), against a bar of 10% and 69% for predicting no change", "least_change_taken_as_resolved": "17%"}}}, "atoms_in_the_cell": {"B": 12, "O": 64, "Si": 19, "Zr": 4}, "density_g_per_cm3": 2.343, "youngs_modulus_gpa": 51.944, "mean_coordination": 3.829, "mean_bond_length_angstrom": 1.614, "formation_energy_ev_per_atom": -2.905, "static_dielectric_constant": 4.504, "refractive_index": 1.518, "tauc_gap_ev": 5.798, "bulk_modulus_gpa": 33.158, "shear_modulus_gpa": 20.964, "electronic_dielectric_constant": 2.272, "hse06_gap_between_levels_at_gamma_ev": 6.143, "failures": [], "structure_from_the_learned_potential": {"cubic_cell_side_angstrom": 11.336, "positions_angstrom": {"B": [[6.411, 4.429, 8.613], [4.025, 10.243, 0.979], [10.56, 1.405, 10.271], [6.219, 6.812, 4.969], [6.929, 0.601, 3.284], [1.589, 4.737, 1.522], [5.013, 2.131, 6.956], [0.982, 5.368, 5.571], [6.057, 10.416, 11.049], [2.45, 1.513, 5.164], [9.26, 0.811, 3.082], [10.639, 0.368, 8.084]], "O": [[9.033, 2.637, 6.315], [7.505, 4.361, 2.674], [4.454, 1.936, 10.508], [6.633, 7.881, 5.745], [5.128, 6.042, 5.238], [0.103, 4.534, 6.19], [9.585, 1.016, 4.385], [5.324, 10.66, 0.854], [0.052, 7.639, 2.534], [5.938, 11.183, 9.944], [3.471, 11.27, 8.987], [2.029, 8.635, 9.25], [10.773, 2.668, 10.707], [11.064, 10.214, 1.953], [2.822, 6.9, 11.142], [5.543, 10.187, 6.466], [5.039, 3.787, 0.934], [10.814, 0.332, 11.084], [0.429, 5.002, 2.173], [2.272, 0.713, 4.046], [3.65, 1.96, 2.172], [8.16, 7.283, 10.142], [6.922, 9.368, 10.978], [7.62, 0.403, 6.069], [7.037, 8.8, 8.253], [10.103, 1.263, 2.128], [10.12, 4.673, 8.541], [4.952, 3.877, 3.525], [3.524, 9.406, 0.024], [1.154, 5.665, 9.325], [7.014, 6.601, 3.872], [0.986, 8.687, 0.305], [0.426, 11.019, 8.375], [11.084, 6.833, 7.25], [3.279, 10.678, 2.032], [0.678, 6.086, 4.465], [3.337, 6.281, 8.74], [7.288, 3.759, 7.832], [8.91, 5.28, 6.351], [7.862, 6.66, 1.403], [6.147, 3.931, 9.862], [1.313, 0.994, 1.565], [1.526, 4.724, 0.153], [10.122, 0.272, 6.82], [2.71, 2.864, 5.001], [6.681, 1.954, 3.238], [6.117, 11.11, 4.012], [2.239, 5.62, 6.147], [2.37, 0.878, 6.372], [5.206, 1.445, 5.777], [4.551, 3.412, 6.941], [6.973, 3.804, 5.194], [9.728, 8.359, 0.626], [9.552, 5.904, 3.311], [10.065, 1.196, 9.003], [9.901, 5.777, 0.04], [5.522, 7.442, 9.922], [2.754, 4.481, 2.225], [1.975, 8.898, 6.661], [5.385, 1.531, 8.106], [4.707, 7.927, 7.486], [3.591, 4.361, 10.182], [5.865, 5.593, 8.136], [8.09, 0.16, 2.737]], "Si": [[8.051, 3.904, 6.422], [11.132, 6.16, 3.118], [4.048, 3.499, 2.167], [6.931, 8.263, 9.797], [2.343, 8.43, 10.833], [11.12, 8.716, 1.357], [2.623, 0.748, 2.483], [6.026, 8.722, 6.97], [6.591, 3.488, 3.658], [4.747, 0.796, 9.392], [4.862, 6.766, 8.612], [11.179, 0.372, 1.325], [8.0, 5.911, 2.824], [4.829, 3.495, 10.685], [9.078, 1.079, 5.916], [8.91, 7.026, 0.219], [6.106, 0.096, 5.607], [2.529, 5.578, 10.225], [10.365, 5.379, 7.119]], "Zr": [[10.981, 4.582, 10.294], [3.838, 4.468, 5.471], [1.672, 7.288, 7.695], [2.163, 10.645, 7.612]]}}, "structure_relaxed_by_dft": {"cubic_cell_side_angstrom": 11.331, "positions_angstrom": {"B": [[6.41, 4.431, 8.605], [4.029, 10.24, 0.992], [10.556, 1.405, 10.27], [6.217, 6.815, 4.976], [6.906, 0.598, 3.272], [1.583, 4.72, 1.52], [5.017, 2.146, 6.96], [0.964, 5.362, 5.567], [6.079, 10.424, 11.059], [2.461, 1.507, 5.188], [9.239, 0.795, 3.074], [10.645, 0.369, 8.074]], "O": [[9.038, 2.637, 6.299], [7.501, 4.361, 2.67], [4.441, 1.932, 10.491], [6.627, 7.892, 5.746], [5.13, 6.042, 5.263], [0.09, 4.527, 6.198], [9.556, 0.994, 4.379], [5.327, 10.663, 0.861], [0.071, 7.608, 2.489], [5.992, 11.215, 9.963], [3.537, 11.22, 8.976], [2.058, 8.643, 9.227], [10.764, 2.672, 10.71], [11.076, 10.2, 1.954], [2.816, 6.9, 11.123], [5.519, 10.195, 6.467], [5.039, 3.783, 0.931], [10.823, 0.331, 11.083], [0.419, 4.968, 2.172], [2.28, 0.715, 4.062], [3.657, 1.954, 2.183], [8.148, 7.271, 10.132], [6.928, 9.36, 10.983], [7.599, 0.418, 6.074], [7.013, 8.807, 8.258], [10.09, 1.25, 2.123], [10.092, 4.682, 8.547], [4.948, 3.879, 3.525], [3.524, 9.403, 0.037], [1.149, 5.652, 9.307], [7.005, 6.596, 3.877], [0.972, 8.688, 0.262], [0.447, 11.015, 8.362], [11.088, 6.83, 7.235], [3.281, 10.673, 2.047], [0.66, 6.067, 4.455], [3.335, 6.269, 8.731], [7.278, 3.757, 7.817], [8.899, 5.284, 6.342], [7.838, 6.668, 1.399], [6.138, 3.931, 9.853], [1.315, 0.999, 1.58], [1.524, 4.731, 0.148], [10.114, 0.263, 6.816], [2.71, 2.865, 5.038], [6.663, 1.953, 3.23], [6.094, 11.11, 4.013], [2.227, 5.621, 6.141], [2.391, 0.855, 6.392], [5.187, 1.459, 5.774], [4.566, 3.434, 6.959], [6.967, 3.789, 5.191], [9.713, 8.369, 0.622], [9.541, 5.908, 3.296], [10.072, 1.197, 8.997], [9.902, 5.792, 0.06], [5.504, 7.451, 9.925], [2.749, 4.465, 2.219], [1.99, 8.881, 6.633], [5.409, 1.534, 8.098], [4.69, 7.935, 7.487], [3.581, 4.35, 10.176], [5.875, 5.609, 8.14], [8.066, 0.159, 2.717]], "Si": [[8.051, 3.899, 6.413], [11.122, 6.143, 3.099], [4.05, 3.494, 2.168], [6.922, 8.261, 9.8], [2.352, 8.437, 10.818], [11.12, 8.71, 1.338], [2.624, 0.747, 2.498], [6.009, 8.732, 6.968], [6.586, 3.486, 3.654], [4.785, 0.794, 9.384], [4.859, 6.77, 8.609], [11.18, 0.369, 1.332], [7.986, 5.916, 2.819], [4.825, 3.487, 10.675], [9.07, 1.073, 5.914], [8.895, 7.034, 0.221], [6.088, 0.108, 5.606], [2.526, 5.572, 10.21], [10.349, 5.379, 7.121]], "Zr": [[10.966, 4.586, 10.296], [3.84, 4.473, 5.478], [1.68, 7.279, 7.673], [2.191, 10.608, 7.625]]}}, "run_times": ["melt and quench on the learned potential PET-MAD-S 1.6 (with VASP's single points, to correct its pressure), 6 runs (96 to 101 atoms): 3,703 to 5,722 s each on 4 vCPUs (AMD EPYC, Intel Xeon).", "r²SCAN+rVV10 relaxation in VASP, 6 runs (96 to 101 atoms): 261 to 1,079 s each on 16 vCPUs (AMD EPYC, Intel Xeon).", "r²SCAN response to a field in VASP, 4 runs (96 to 101 atoms): 619 to 2,429 s each on 16 vCPUs (AMD EPYC, Intel Xeon).", "r²SCAN+rVV10 force constants in VASP, 4 runs (96 to 101 atoms): 506 to 676 s each on 16 vCPUs (AMD EPYC).", "r²SCAN+rVV10 elastic constants in VASP, 6 runs (96 to 101 atoms): 584 to 1,042 s each on 16 vCPUs (AMD EPYC, Intel Xeon).", "HSE06 levels in VASP, 4 runs (96 to 101 atoms): 96 to 168 s each on 16 vCPUs (AMD EPYC, Intel Xeon).", "r²SCAN optical spectrum in VASP, 4 runs (96 to 101 atoms): 348 to 851 s each on 16 vCPUs (AMD EPYC).", "r²SCAN response to a field in VASP (again, by damped steps, as the Born charges had missed their sum rule), 2 runs (96 to 101 atoms): 1,397 to 1,706 s each on 16 vCPUs (AMD EPYC, Intel Xeon)."]}